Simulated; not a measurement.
{"formula": "LaAg2Bi2", "space_group": "Cmcm", "property": "optical response and colour of a metal", "method": {"name": "r²SCAN+rVV10", "program": "dft", "known_error": "In our tests on 21 metals, its reflectance near 633 nm missed the measured one by 4 percentage points in the median, but by 19 to 28 in copper, TiN and AuAl₂, and in an earlier test by 38 in VN."}, "notes": ["The spectrum is that of independent particles, without local fields or spin–orbit coupling. The free electrons' damping isn't calculated, but taken as 0.1 eV. The transitions between bands are smeared by 0.1 eV, and their lifetimes, which would smooth peaks and dips, are left out.", "A reflectance is a flat surface's at normal incidence, and the colour is that of its mirror reflection in daylight. They and ε are means over polarisations. The film is free-standing and has that mean ε, and the sunlight is AM1.5G. The sphere is far smaller than the wavelength, and a value for a range is a mean over photon energy. The dip is the lowest clear local minimum from 390 to 750 nm, and its place is only rough.", "r²SCAN+rVV10 puts the filled d bands of Ag too high, so any transitions from them begin too low, in a true metal by some tenths of an eV. r²SCAN+rVV10 misplaces the f levels of La, so the transitions from or to them are unreliable.", "The lowest plasmon is taken as the first energy at which ε₁ rises through zero with an ε₂ under 2, or under 5 if that zero is sharp. The strongest peak of energy loss can lie far higher. Over 8 eV ε₁ often grazes zero, so the plasmon can be many eV wide, and another zero could have counted. Its energy hasn't been tested against measurement."], "structure": {"cell": {"a": 4.61, "b": 24.406, "c": 4.593}, "sites": [["La", "4c", 0, 0.1437, 0.25], ["Ag", "4c", 0, 0.5336, 0.25], ["Ag", "4c", 0, 0.9665, 0.25], ["Bi", "4c", 0, 0.3905, 0.25], ["Bi", "4c", 0, 0.7503, 0.25]], "relaxed_in": "r²SCAN+rVV10", "starting_structure": "a calculated one from the Alexandria database"}, "values": {"unscreened_plasma_energy_of_free_electrons_eV": 4.34, "least_unscreened_plasma_energy_over_polarisations_eV": 1.92, "polarisation_of_plasmon_and_onset": "along c", "lowest_plasmon_eV": 11.45, "interband_onset_eV": null, "reflectance_percent": {"450 nm": 53, "550 nm": 50, "633 nm": 49, "650 nm": 50}, "permittivity_at_633_nm": {"ε1": 2.6, "ε2": 18}, "dip_in_reflectance": {"wavelength_nm": 510, "reflectance_percent": 49}, "interband_ε2": {"0.5 eV": 44, "0.75 eV": 26, "1 eV": 20, "1.25 eV": 19, "1.5 eV": 19, "2 eV": 18, "3 eV": 15, "5 eV": 6.1}, "colour_CIELAB": {"L*": 76, "a*": 1, "b*": -2, "C*": 2}, "sunlight_absorbed_by_an_opaque_piece_percent": 43, "daylight_through_a_10_nm_film_percent": 25, "width_of_hyperbolic_range_eV": 0.0, "absorption_of_a_small_sphere_in_water_um2_per_um3": {"400 to 700 nm": 15, "700 to 1350 nm": 6.7}, "mean_interband_ε2_from_800_to_2500_nm": 24}, "ground_state": {"method": "r²SCAN+rVV10", "program": "dft", "energy_above_hull_meV_per_atom": 32, "magnetic_order": "none"}, "notes_on_the_results": {"notes": ["The free electrons' plasma energy is 4.34 eV (4.9 along a, 1.9 along b and 5.4 along c). The plasmon is given for light polarised along c, where the crystal conducts best. That polarisation's ε₁ first rises through zero at 1.76 eV, but with an ε₂ of 14 that is too damped to count as a plasmon. The lowest zero that is sharp, or has little loss, is the plasmon at 11.45 eV.", "For light polarised along c, the ε₂ of the transitions between bands is already over 1 at 0.3 eV, the lowest energy that is looked at, so no onset is given. A clear window, in which it stays under 1 just above the plasmon, is looked for only where the plasmon lies under 5 eV.", "At 633 nm, by axis, ε is 0.83 + 16i along a, 4.3 + 25i along b and 2.7 + 14i along c. Depending on the polarisation, it reflects 49% along a, 55% along b and 45% along c, a contrast of 10 points.", "The absorption of a small sphere of it in water has no strong, clear peak between 0.5 and 5 eV, but rises to 89 μm² per μm³ by 5 eV. The sphere's plasmon needs ε₁ near −3.5 and a small ε₂.", "From 0.3 eV, the lowest energy that is looked at, to 1.87 eV, ε₁ is negative for one polarisation and positive for another, and that is the widest of several such stretches. But to count as hyperbolic it has to be larger in size than ε₂ in both, and no such range is 0.05 eV wide. Within that stretch it comes nearest at 0.65 eV, where ε is −69 + 47i along a, 22 + 28i along b and −62 + 41i along c."]}, "run_times": {"this_property": ["r²SCAN+rVV10 single point with independent-particle optics (10 atoms, 240 k-points, 178 bands, k·p interpolation between the k-points): 4.2 min on 4 vCPUs (AMD EPYC)."]}}